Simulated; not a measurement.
{"formula": "La2Ti2O7", "space_group": "P2_1", "property": "an insulator's optical gap, which is its quasiparticle gap less the exciton's binding", "method": {"name": "G₀W₀ with the Bethe–Salpeter equation, starting from the crystal as relaxed in r²SCAN", "program": "dft", "as_run": ["Optical gap by G₀W₀ and the Bethe–Salpeter equation, in the DFT code, from r²SCAN's states on its structure from r²SCAN. Spin–orbit coupling, phonons and the ions' screening are left out. G₀W₀'s gap includes the effect of the self-energy's off-diagonal terms."], "by_quantity": ["optical gap: G₀W₀ and the Bethe–Salpeter equation, for the lowest exciton, which may be dark or indirect"], "in_general": "The lowest singlet exciton's binding energy is taken off G₀W₀'s gap from r²SCAN. Spin–orbit coupling, phonons and the ions' screening are left out. The result missed 45 measured optical gaps above 3 eV by 0.4 eV on average, against HSE06's 0.8. It averaged 0.3 eV too low above 5 eV. Those tests extrapolated the basis, where this calculation takes the DFT code's correction for it, and their errors needn't hold where compact d or f levels form a band edge. None of these tests had the self-energy's off-diagonal terms. The DFT code calculates the quasiparticle levels and solves the equation. Our own scripts extrapolate both in k-points, apply the DFT code's correction for the incomplete basis and the effect of its off-diagonal terms, subtract the binding from the gap, and use the Wannier–Mott formula for an exciton that is too wide.", "caveats": ["No parameter was fitted to measurement, but r²SCAN is G₀W₀'s usual start here because it came nearest to measured gaps in tests, which may have included this crystal."]}, "caution": "Some of these results are doubtful; see the notes after them.", "structure": {"cell": {"a": 7.784, "b": 5.564, "c": 13.078, "beta": 98.57}, "sites": [["La", "2a", 0.1474, 0, 0.0819], ["La", "2a", 0.2267, 0.5906, 0.4026], ["La", "2a", 0.2792, 0.0963, 0.6148], ["La", "2a", 0.3505, 0.5429, 0.8894], ["Ti", "2a", 0.0318, 0.5845, 0.6193], ["Ti", "2a", 0.0775, 0.0533, 0.8225], ["Ti", "2a", 0.4168, 0.5491, 0.1741], ["Ti", "2a", 0.4726, 0.0858, 0.379], ["O", "2a", 0.0334, 0.3308, 0.5178], ["O", "2a", 0.0297, 0.8959, 0.686], ["O", "2a", 0.0864, 0.7929, 0.9076], ["O", "2a", 0.1033, 0.3861, 0.7266], ["O", "2a", 0.1216, 0.2734, 0.9303], ["O", "2a", 0.1741, 0.6319, 0.1952], ["O", "2a", 0.2233, 0.0508, 0.3924], ["O", "2a", 0.2733, 0.6612, 0.5932], ["O", "2a", 0.3274, 0.0217, 0.8084], ["O", "2a", 0.3834, 0.2782, 0.1028], ["O", "2a", 0.4033, 0.7633, 0.0611], ["O", "2a", 0.4381, 0.4001, 0.3154], ["O", "2a", 0.476, 0.3302, 0.5197], ["O", "2a", 0.4897, 0.8919, 0.2704]], "relaxed_in": "r²SCAN", "starting_structure": "a measured one from the Crystallography Open Database"}, "values": {"optical_gap_by_G₀W₀_and_the_Bethe–Salpeter_equation_in_eV": 4.07, "energy_of_the_lowest_direct_exciton_by_G₀W₀_and_the_Bethe–Salpeter_equation_in_eV": 4.09, "excess_of_the_least_direct_gap_over_the_band_gap_by_G₀W₀_before_the_exciton_in_eV": 0.02, "binding_energy_of_the_exciton_that_the_optical_gap_counts_in_eV": 0.54, "band_gap_by_G₀W₀_before_the_exciton_in_eV": 4.61, "is_found_to_have_a_dark_or_weak_lowest_exciton_with_no_bright_line_within_0.4_eV_(counted_as_no_if_its_brightness_isn't_calculated)": false}, "notes_on_the_results": {"notes": ["Optical gap by G₀W₀ and the Bethe–Salpeter equation, in the DFT code, from r²SCAN's states on its structure from r²SCAN. Spin–orbit coupling, phonons and the ions' screening are left out. G₀W₀'s gap includes the effect of the self-energy's off-diagonal terms.", "Band gap by G₀W₀: 4.61 eV, indirect, from a point near k = (0, 0.18, 0) to Γ. At their nearest, the two edges' k-points lie 0.20 Å⁻¹ apart. The least direct gap is 4.63 eV, at Γ. Other k-points, in another valley or along a flat band, lie so near an edge in energy that whether the gap is direct is too close to tell. Taken at face value, the valence band is 0.04 eV lower at a point near k = (0, 0.25, 0.5) than at a point near k = (0, 0.18, 0). Here k is in the reciprocal axes of the conventional cell. The band gap includes −0.04 eV from the DFT code's correction for its incomplete basis, and −0.03 eV from the self-energy's off-diagonal terms, which let the bands mix. The exciton's binding energy is calculated without either.", "On r²SCAN's bands, all moved by one shift, the equation binds the lowest singlet exciton by 0.57 eV below the least direct gap, with an electronic permittivity of 4.83 in the random-phase approximation, after numerical corrections to the 0.54 and 0.52 eV that meshes of 12 and 30 k-points give. On G₀W₀'s own levels, by a run on a coarse mesh, that becomes 0.54 eV.", "The lowest singlet is dark, with an oscillator strength under 0.0001 per nm³. It sets the optical gap all the same, since it can still absorb a little, by itself or with a phonon. The first bright line lies about 80 meV above it.", "Optical gap: 4.07 eV, with a numerical error of about 0.26 eV. That error's share from the basis isn't measured for this crystal, but is taken as 40% of G₀W₀'s correction for it, and at least 0.25 eV. The binding energy is taken off the band gap, which lies a little under the least direct one.", "r²SCAN can mix the empty f levels of La with the d levels, which the off-diagonal terms can undo. Any remark on the bands' order is for the states before they mix.", "The compact d and f levels of La and Ti converge very slowly with the basis in GW, so where they form a band edge, the gap rests on the DFT code's correction for that basis, and may be off by a few tenths of an eV. But its accuracy isn't established for Ti, where the error may be larger.", "The self-energy's off-diagonal terms, which G₀W₀ usually leaves out, are included here. They change its band gap by −0.03 eV, and that figure may be off by an amount that isn't measured for this crystal."], "on_the_method": {"caveats": ["The compact d and f levels of La and Ti converge very slowly with the basis in GW, so where they form a band edge, the gap rests on the DFT code's correction for that basis, and may be off by a few tenths of an eV. But its accuracy isn't established for Ti, where the error may be larger.", "The self-energy's off-diagonal terms, which G₀W₀ usually leaves out, are included here. They change its band gap by −0.03 eV, and that figure may be off by an amount that isn't measured for this crystal."], "uncertainty_of_the_calculation": {"optical gap": "0.26 eV"}}}, "run_times": {"this_calculation": ["G₀W₀@r²SCAN quasiparticle energies with their ground state (44 atoms, 4 k-points, 1,448 bands, 100 eV screening cutoff): 2.3 min on 16 vCPUs (Intel Xeon).", "G₀W₀@r²SCAN quasiparticle energies with their ground state (44 atoms, 12 k-points, 1,448 bands, 100 eV screening cutoff): 3.4 min on 60 vCPUs (AMD EPYC).", "G₀W₀@r²SCAN quasiparticle energies without the basis correction, with their ground state (44 atoms, 12 k-points, 1,448 bands, 100 eV screening cutoff): 3.6 min on 16 vCPUs (Intel Xeon).", "G₀W₀@r²SCAN quasiparticle energies with the basis correction, with their ground state (44 atoms, 12 k-points, 1,056 bands, 101 eV screening cutoff): 5.2 min on 16 vCPUs (Intel Xeon).", "G₀W₀@r²SCAN quasiparticle energies with the basis correction and off-diagonal terms, with their ground state (44 atoms, 12 k-points, 1,299 bands, 101 eV screening cutoff): 91 min on 16 vCPUs (Intel Xeon).", "r²SCAN single point with band energies, 3 runs (44 atoms): from 38 s (18 k-points, bands at 4 k-points) to 85 s (80 k-points, bands at 10 k-points) on 16 vCPUs (Intel Xeon), summing to 3.2 min.", "r²SCAN DFPT permittivity and Born charges with their ground state (44 atoms, 24 k-points): 12 min on 16 vCPUs (AMD EPYC).", "BSE@r²SCAN singlet and triplet excitons with their ground state and RPA screening, 3 runs (44 atoms, 31 valence and 12 conduction bands, 450 empty bands in the screening, 50 eV screening cutoff): from 3.6 min (12 k-points) to 21 min (30 k-points) on 16 vCPUs, summing to 29 min.", "BSE@r²SCAN singlet and triplet excitons with their ground state and RPA screening (44 atoms, 12 k-points, 57 valence and 33 conduction bands, 1,468 empty bands in the screening, 110 eV screening cutoff): 13 min on 32 vCPUs (AMD EPYC).", "BSE@G₀W₀@r²SCAN singlet exciton with its quasiparticle energies and ground state (44 atoms, 12 k-points, 31 valence and 12 conduction bands, 1,272 empty bands in the screening, 100 eV screening cutoff): 69 min on 16 vCPUs (Intel Xeon).", "Together these used 68 vCPU-hours."]}}